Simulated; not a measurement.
{"formula": "Ag2Au9Ga4", "space_group": "P-3m1", "property": "optical response and colour of a metal", "method": {"name": "r²SCAN", "program": "dft", "known_error": "In our tests on 21 metals, its reflectance near 633 nm missed the measured one by 4 percentage points in the median, but by 19 to 28 in copper, TiN and AuAl₂, and in an earlier test by 38 in VN."}, "notes": ["The spectrum is that of independent particles, without local fields or spin–orbit coupling. The free electrons' damping isn't calculated, but taken as 0.1 eV. The transitions between bands are smeared by 0.1 eV, and their lifetimes, which would smooth peaks and dips, are left out.", "A reflectance is a flat surface's at normal incidence, and the colour is that of its mirror reflection in daylight. They and ε are means over polarisations. The film is free-standing and has that mean ε, and the sunlight is AM1.5G. The sphere is far smaller than the wavelength, and a value for a range is a mean over photon energy.", "r²SCAN puts the filled d bands of Au too high, so any transitions from them begin too low, in a true metal by some tenths of an eV.", "The lowest plasmon is taken as the first energy at which ε₁ rises through zero with an ε₂ under 2, or under 5 if that zero is sharp."], "values": {"unscreened_plasma_energy_of_free_electrons_eV": 6.77, "least_unscreened_plasma_energy_over_polarisations_eV": 4.89, "polarisation_of_plasmon_and_onset": "across c", "lowest_plasmon_eV": null, "interband_onset_eV": null, "reflectance_percent": {"450 nm": 64, "550 nm": 73, "633 nm": 81, "650 nm": 82}, "permittivity_at_633_nm": {"ε1": -17, "ε2": 9.9}, "interband_ε2": {"0.5 eV": 117, "0.75 eV": 49, "1 eV": 29, "1.25 eV": 18, "1.5 eV": 13, "2 eV": 8.9, "3 eV": 6.5, "5 eV": 4.6}, "plasmonic_quality_−ε1/ε2_at_633_nm": 1.7, "colour_CIELAB": {"L*": 89, "a*": 1, "b*": 8, "C*": 8}, "sunlight_absorbed_by_an_opaque_piece_percent": 21, "daylight_through_a_10_nm_film_percent": 35, "width_of_hyperbolic_range_eV": 0.0, "absorption_of_a_small_sphere_in_water_um2_per_um3": {"400 to 700 nm": 24, "700 to 1350 nm": 2.2}, "mean_interband_ε2_from_800_to_2500_nm": 37}, "structure": {"cell": {"a": 4.355, "c": 16.473}, "sites": [["Ag", "2d", "1/3", "2/3", 0.2674], ["Au", "1a", 0, 0, 0], ["Au", "2c", 0, 0, 0.1809], ["Au", "2c", 0, 0, 0.3522], ["Au", "2d", "1/3", "2/3", 0.0792], ["Au", "2d", "1/3", "2/3", 0.452], ["Ga", "2d", "1/3", "2/3", 0.611], ["Ga", "2d", "1/3", "2/3", 0.8675]], "relaxed_in": "r²SCAN", "starting_structure": "a calculated one from the Alexandria database"}, "ground_state": {"method": "r²SCAN", "program": "dft", "energy_above_hull_meV_per_atom": 81, "magnetic_order": "none"}, "notes_on_the_results": {"notes": ["The free electrons' plasma energy is 6.77 eV (7.5 across c and 4.9 along c). The plasmon is given for light polarised across c, where the crystal conducts best. That polarisation's ε₁ first rises through zero at 5.96 eV, but with an ε₂ of 3.9 that is too damped to count as a plasmon. With such a loss a zero counts only if its width is under a fifth of its energy, and this one's width is 3.29 eV. That polarisation has no plasmon up to 22 eV.", "For light polarised across c, the ε₂ of the transitions between bands is already over 1 at 0.3 eV, the lowest energy that is looked at, so no onset is given.", "At 633 nm, by axis, ε is −19 + 6.7i across c and −14 + 16i along c. Depending on the polarisation, it reflects 86% across c and 71% along c, a contrast of 15 points.", "The absorption of a small sphere of it in water has no strong, clear peak between 0.5 and 5 eV, but rises to 95 μm² per μm³ by 5 eV. The sphere's plasmon needs ε₁ near −3.5 and a small ε₂.", "From 6.63 eV to 6.98 eV, ε₁ is negative for one polarisation and positive for another, and that is the widest of several such stretches. But to count as hyperbolic it has to be larger in size than ε₂ in both, and no such range is 0.05 eV wide. Within that stretch it comes nearest at 6.88 eV, where ε is −0.11 + 4.1i across c and 0.07 + 3.8i along c."]}, "run_times": {"this_property": ["r²SCAN single point with independent-particle optics (15 atoms, 300 k-points, 214 bands, k·p interpolation between the k-points): 9.8 min on 4 vCPUs (Intel Xeon)."]}}